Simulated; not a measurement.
{"formula": "Sb2O3", "space_group": "P2_1/c", "property": "relaxed structure and formation energy", "method": {"name": "r²SCAN", "program": "our DFT code", "known_error": "On oxides and halides in our tests, it missed measured formation enthalpies by 0.07 eV per atom and volumes by 1% on average. Its competing phases and elements may have used any of our builds. Put on one zero, their energies agreed within 0.13 meV per atom in nine of ten, but about one magnetic run in fifty ended in another state."}, "notes": ["A learned potential took the relaxation's first steps, and DFT finished it. No distortion of lower symmetry was looked for, except any that an order of spins or orbitals brings, so the crystal may be unstable against one.", "The values with spin–orbit coupling rest on a further run, with no atom moved. All the others leave it out. In our tests on six compounds, our DFT code and VASP differed by 0.01 eV per atom on average in the coupling's effect on the formation energy.", "The hull is built from a list of measured and predicted phases of these elements, in the same method. Most of those were relaxed by a learned potential and then loosely by DFT, which in a few left the potential's cell as it was.", "A label such as Sb1 counts that element's sites, in the structure's order.", "The formation energy is relative to rhombohedral Sb and O₂ molecules.", "The relaxed crystal is itself among the listed phases, one from the Materials Project.", "The gap in r²SCAN is typically 20 to 30% too narrow, by our tests."], "structure": {"cell": {"a": 8.232, "b": 4.834, "c": 10.706, "beta": 121}, "sites": [["Sb", "4e", 0.0866, 0.1837, 0.3977], ["Sb", "4e", 0.396, 0.6506, 0.3029], ["O", "4e", 0.0967, 0.6583, 0.8049], ["O", "4e", 0.1557, 0.6092, 0.107], ["O", "4e", 0.4486, 0.0404, 0.2839]], "relaxed_in": "r²SCAN", "before_relaxation": {"source": "a calculated one from the Materials Project", "space_group": "P2_1/c", "cell": {"a": 8.124, "b": 4.813, "c": 10.5, "beta": 120.46}, "sites": [["Sb", "4e", 0.0922, 0.1821, 0.4023], ["Sb", "4e", 0.3942, 0.6569, 0.305], ["O", "4e", 0.1, 0.6583, 0.8035], ["O", "4e", 0.1551, 0.6078, 0.1036], ["O", "4e", 0.4465, 0.0492, 0.2847]]}}, "values": {"formation_energy_eV_per_atom": -1.388, "energy_above_hull_meV_per_atom": 18, "cohesive_energy_eV_per_atom": 4.11, "band_gap_eV": 2.8, "gap_is_direct": false, "least_direct_gap_eV": 3.13, "density_g_per_cm3": 5.3, "volume_Å3_per_atom": 18.26, "magnetic_order": "none", "formation_energy_with_spin_orbit_eV_per_atom": -1.374, "band_gap_with_spin_orbit_eV": 2.79, "least_direct_gap_with_spin_orbit_eV": 3.12, "dimensions_of_bonding": 3, "is_polar": false, "nearest_neighbours_Å": {"Sb–O": 1.95}, "neighbours": {"Sb1": "4 O (3 at 1.95 to 2.05 and 1 at 2.46 Å) [SbO₄, all to one side, with angles of 71 to 152°]", "Sb2": "4 O (3 at 1.97 to 2.02 and 1 at 2.64 Å) [SbO₃ trigonal pyramid; 1 more O at 3.00 Å]", "O1": "3 Sb (1 at 1.95, 1 at 2.05 and 1 at 2.64 Å, the nearest two 131° apart)", "O2": "3 Sb (1 at 2.00, 1 at 2.02 and 1 at 2.46 Å, the nearest two 116° apart)", "O3": "2 Sb at 1.97 and 2.00 Å (122° apart)"}, "shortest_distances_of_other_pairs_Å": {"Sb–Sb": 3.41}, "lowest_mixture_of_other_formulas": [{"formula": "SbO2", "space_group": "C2/c", "share_of_atoms": 0.9, "formation_energy_eV_per_atom": -1.499, "structure_is_from": "the Materials Project"}, {"formula": "Sb", "share_of_atoms": 0.1}], "energy_above_that_mixture_meV_per_atom": -39}, "measured": ["Measured on Sb2O3 (senarmontite, Fd-3m): band gap 4.2 eV.", "Measured on Sb2O3 (phase not stated): band gap 4.2 eV.", "Measured on Sb2O3 (Pccn): band gap 3.32 eV (powder, UV-Vis diffuse reflectance).", "Measured on Sb2O3 (phase not stated): cohesive energy 4.0547 eV per atom (0 K).", "Measured on Sb2O3 (valentinite, Pccn): density 5.76 g/cm³.", "Measured on Sb2O3 (phase not stated): density 5.76 g/cm³.", "Measured on Sb2O3 (phase not stated): density 5.75 g/cm³ (powder).", "Measured on Sb2O3 (β, cubic, Fd-3m): formation enthalpy -721 kJ/mol.", "Measured on Sb2O3 (phase not stated): formation enthalpy -165.4 kcal/mol (291 K).", "Measured on Sb2O3 (A (low-temperature solid), Fd-3m): formation enthalpy -171 kcal/mol (298 K).", "Measured on Sb2O3 (Fd-3m): optical gap 4.0 eV (roughly, for indirect transitions, at an unstated temperature, by optical measurements).", "Measured on Sb2O3 (orthorhombic, Pccn): optical gap 3.3 eV.", "Measured on Sb2O3 (Fd-3m): volume 17.34 Å³/atom (diffraction).", "Measured on Sb2O3 (Fd-3m): volume 17.17 Å³/atom (diffraction).", "Measured on Sb2O3 (Fd-3m): volume 17.10 Å³/atom (diffraction)."], "notes_on_the_results": {"notes": ["Through its 4 O, Sb1 shares edges with 2 Sb, and corners with 4 Sb (Sb–O–Sb 126 to 131°). Through its 4 O, Sb2 shares an edge with 1 Sb, and corners with 4 Sb (Sb–O–Sb 122 to 130°).", "The strongest bonds, judged by their lengths, form a three-dimensional network, which would be layers without the Sb–O bonds of 2.46 Å or more.", "The crystal lies 18 meV per atom above another structure of this formula, a measured one (COD 9007609) in space group Fd-3m, made of separate Sb₄O₆ molecules. That structure has a formation energy of −1.406 eV per atom and 18.0 Å³ per atom, and is listed with 20 atoms in its primitive cell. On its own mesh of k-points, that structure's gap is 3.7 eV in r²SCAN.", "No moments survive from a start with parallel spins.", "The band gap is indirect, from the zone-boundary point k = (0.5, 0, 0) to a point near k = (0.49, 0.34, 0). The least direct gap lies at a point near k = (0.5, 0.26, 0). Here k is in the reciprocal axes of the conventional cell."]}, "run_times": {"relaxation_and_ground_state": ["The learned potential PET-MAD, first guess at the structure, which DFT may not use (20 atoms): 10 s on 4 vCPUs (Intel Xeon).", "Our DFT code, r²SCAN single point, 2 runs (20 atoms): 14 s (16 k-points) and 43 s (32 k-points, spin-polarised) on 4 vCPUs (Intel Xeon).", "Our DFT code, r²SCAN single point (20 atoms, 120 k-points): 16 s on 16 vCPUs (Intel Xeon).", "Our DFT code, r²SCAN relaxation (20 atoms, 32 k-points, 7 steps): 8 s on 16 vCPUs (Intel Xeon).", "Our DFT code, r²SCAN single point with band energies, 3 runs (20 atoms, 32 k-points): from 12 s (bands at 44 k-points) to 27 s (bands at 57 k-points) on 16 vCPUs (Intel Xeon), summing to 58 s.", "Our DFT code, r²SCAN+SOC single point with band energies (20 atoms, 16 k-points, bands at 16 k-points): 39 s on 16 vCPUs (Intel Xeon).", "Together these used 37 vCPU-minutes."]}}